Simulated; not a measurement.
{"formula": "SrScNpO6", "space_group": "P-31c", "property": "refractive index and optical absorption", "method": {"name": "r²SCAN by independent particles, moved to HSE06's gap, without excitons, local fields, phonons or spin–orbit coupling", "program": "dft", "known_error": "In our tests on 54 crystals with direct gaps over 1.2 eV, it missed the refractive index measured below the gap by 3% on average, while Abbe numbers were about a quarter too high, and absorption near the edge was often only half the measured."}, "notes": ["The onsets share the error of HSE06's gap. In our three tests on gaps that end in an empty f level, HSE06 without spin–orbit coupling lay 0 to 1.1 eV above the measured optical gap.", "The remaining notes are on the crystal's structure and ground state.", "Where empty 5f levels set the gap, that in r²SCAN can be far narrower than a hybrid functional's, and we haven't tested it against measurement.", "With spin–orbit coupling a gap in r²SCAN is usually too narrow, so it needn't be nearer the real one than the gap without."], "caution": "Some of these results are doubtful; see the notes after them.", "values": {"refractive_index_at_long_wavelengths": 2.02, "electronic_permittivity": 4.08, "refractive_index_at_589_nm": 2.09, "refractive_index_at_589_nm_by_polarisation": {"across c": 2.15, "along c": 1.97}, "birefringence_at_long_wavelengths": 0.159, "birefringence_at_589_nm": 0.178, "abbe_number": 19, "onset_of_direct_absorption_at_1_per_μm_eV": 3.26, "onset_above_band_gap_eV": 0.13, "onset_of_direct_absorption_at_10_per_μm_eV": 4.16, "direct_absorption_at_589_nm_per_μm": 0, "efficiency_of_an_ideal_solar_cell_0.5_μm_thick_by_direct_absorption_percent": 2.0}, "structure": {"cell": {"a": 5.551, "c": 10.326}, "sites": [["Sr", "2b", 0, 0, 0], ["Sc", "2c", "1/3", "2/3", 0.25], ["Np", "2d", "2/3", "1/3", 0.25], ["O", "12i", 0.0127, 0.3777, 0.6458]], "relaxed_in": "r²SCAN", "starting_structure": "a calculated one from the Alexandria database"}, "ground_state": {"method": "r²SCAN", "program": "dft", "energy_above_hull_meV_per_atom": 73, "magnetic_order": "none"}, "notes_on_the_results": {"notes": ["Every transition is moved up by 1.67 eV, which makes the least direct gap 3.14 eV, as in HSE06. That is also its band gap.", "The transition across r²SCAN's least direct gap, at Γ, is forbidden or nearly so: its Kane energy 2|p|²/m is under 0.01 eV. No transition at that point up to 3.0 eV higher has a mean Kane energy of 1 eV.", "Up to 10 eV, the mean ε₂, smoothed by 0.1 eV, has 5 peaks, of which the lowest in energy and the most prominent are 0.39 at 3.4 eV, 4.4 at 4.8 eV, 6.1 at 7.5 eV and 5.4 at 8.8 eV.", "Sunlight (AM1.5G) offers 1.2 mA/cm² above the band gap of 3.14 eV, of which a film 500 nm thick on a mirror, with no reflection at its front, absorbs 0.8. With only the radiative loss of a perfect absorber with that gap, a film's efficiency would be 2.0%. That is as uncertain as the absorption near the edge.", "The shift exceeds the gap that it corrects, so the strength of the absorption near the edge is uncertain. With an empty 5f shell, the real absorption can begin far under HSE06's gap. UO₃'s begins about 1 eV under it (Wei et al., Chem. Sci. 16, 6744, 2025), and uranyl salts absorb from 2.5 eV (Skrodzki et al., Sci. Rep. 8, 11629, 2018), though our HSE06 gives UO₂F₂ a gap of 5.0 eV. If p, d or f levels of Np form a band edge, spin–orbit coupling mixes them, which can brighten a weak or forbidden transition, though not one that parity forbids. r²SCAN misplaces the f levels of Np, so the transitions from or to them are unreliable.", "Spin–orbit coupling, which is left out, narrows the least direct gap by 0.33 eV, and may move the onsets by as much. A solar cell's efficiency could be far from this one."]}, "run_times": {"this_property": ["HSE06 single point with band energies (18 atoms, 75 k-points, bands at 4 k-points): 2.2 min on 16 vCPUs (AMD EPYC).", "r²SCAN single point with independent-particle optics, 2 runs (18 atoms, 75 k-points): 20 s (1 k-point for the optics, 68 empty bands) and 6.5 min (102 empty bands, k·p interpolation between the k-points) on 4 vCPUs (AMD EPYC).", "Together these used 63 vCPU-minutes."]}}